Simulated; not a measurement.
{"material": "amorphous As₂₆Se₄₆Te₂₈", "nominal_atomic_percent": {"As": 26.0, "Se": 46.0, "Te": 28.0}, "how_its_cells_were_made": "A learned potential (a NEP) cooled 6 melts of about 100 atoms (starting temperature 1200 K) at 0.7 K/ps, under 0.3 GPa, and another, PET-MAD, annealed them. VASP, in r²SCAN+rVV10 without spin, then relaxed each glass's atoms and volume at 0 K. The melts were cooled under a load, which was chosen to bring six trial glasses near their measured densities. So fast a quench leaves more disorder than a real glass has, and the composition may really crystallise or unmix.", "cells": 6, "density": {"method": "The volume that VASP's r²SCAN+rVV10 gave after the learned potential's quench.", "known_error": "It was about 4% under the measured density in 32 chalcogenide glasses and films.", "g_per_cm3": 4.86}, "thermal_conductivity": {"method": "Calculated by the harmonic theory of Allen and Feldman, in r²SCAN+rVV10 without spin, by our plane-wave PAW DFT code. That relaxed each cell's atoms again at its volume, to 0.003 eV/Å, and found its force constants by perturbation theory, at 300 eV and Γ. They were interpolated to 4×4×4 wavevectors, with the long-ranged forces of the Born charges. Those forces are left out in cells 1, 2 and 6, where the filled and empty levels at that k-point, which may be a defect's, lie within 0.5 eV, and the levels there are smeared by 0.05 eV. A mode's diffusivity sums its couplings to the others by the heat flux, and we gave that sum's delta function a Gaussian's standard deviation of 0.31 to 0.33 meV, which is four spacings of the lower half of the modes. The modes have Bose–Einstein statistics, and the structure is frozen at every temperature. Anharmonicity, the long free paths of sound waves, any electrons' heat and a film's interfaces are left out.", "known_error": "It usually reads low, and it failed its check on changes. For about 35 chalcogenide glasses and films at room temperature, it gave a median of about 0.75 of the measured value, and 0.6 to 1.15 for eight in ten. Most bulk selenides read about 0.7, as did Ge₂Sb₂Te₅, the best-measured film, while one laboratory's films and two Te-rich glasses mostly read high. It followed the changes among bulk Ge–Ga–Se glasses, but among like tellurides it did worse than assuming none. Other temperatures are unchecked, and many such glasses soften or crystallise below 600 K.", "numerical_tests": "In tests on about ten chalcogenide cells, another k-point moved the value at 300 K by up to 4%, and the recommended 500 eV by about 1% at most. Leaving out the Born charges' forces lowered it by 2 to 6%. VASP's force constants, with our own sum, gave 7% more in one cell. Twice the atoms moved GeSe₂'s by −1 ± 3%.", "cautions": ["Some of these results are doubtful; see the notes after them."], "at_300_k_w_per_m_k": 0.141, "its_standard_error_over_the_cells": 0.003, "by_cell_at_300_k_w_per_m_k": {"1": 0.133, "2": 0.139, "3": 0.135, "4": 0.145, "5": 0.143, "6": 0.15}, "thermal_diffusivity_at_300_k_mm2_per_s": 0.111, "by_temperature_w_per_m_k": {"100 K": 0.131, "150 K": 0.137, "200 K": 0.139, "250 K": 0.14, "300 K": 0.141, "400 K": 0.141, "500 K": 0.142, "600 K": 0.142}, "notes_on_the_results": {"cautions": ["In cells 1, 4 and 5, some interpolated modes away from Γ are imaginary, and are left out."]}}, "minimum_thermal_conductivity": {"method": "Cahill and Pohl's formula, for comparison, with the speeds of sound from Voigt's averages of VASP's r²SCAN+rVV10 elastic constants. For those a learned potential proposed how the ions follow a strain.", "known_error": "It reads high. For about 35 chalcogenides, the value at 300 K was a median 1.3 times the measured one, and 1.1 to 2.1 for eight in ten. Such cells' Young's moduli average about 14% under the measured ones, so the speeds are probably a little low.", "longitudinal_and_transverse_speeds_km_per_s": [2.14, 1.13], "at_300_k_w_per_m_k": 0.24, "at_high_temperature_w_per_m_k": 0.25}, "thermodynamics": {"method": "Our harmonic sums over the same r²SCAN+rVV10 modes of our DFT code, at constant volume.", "known_error": "They weren't checked against measurements. They leave out anharmonicity, expansion, the glass transition and the configurational entropy.", "heat_capacity_j_per_g_k": {"100 K": 0.205, "150 K": 0.236, "200 K": 0.25, "250 K": 0.257, "300 K": 0.262, "400 K": 0.266, "500 K": 0.268, "600 K": 0.27}, "vibrational_entropy_at_300_k_j_per_k_and_mole_of_atoms": 45.1, "zero_point_energy_mev_per_atom": 22.8}, "vibrations": {"method": "Our sums over the same harmonic r²SCAN+rVV10 modes and Allen–Feldman diffusivities of our DFT code, with the cells pooled. A participation ratio is 1 where all atoms share a mode's energy equally.", "known_error": "They weren't checked against measurements. In four cells of various glasses, VASP's wavenumbers agreed within about 5 cm⁻¹ (root mean square). So small a cell describes the lowest band poorly, and overstates a localised mode's participation ratio.", "columns": ["per cent of the modes", "their mean diffusivity in mm²/s", "per cent of the conductivity at 300 K", "their mean participation ratio at Γ", "per cent of the infrared intensity at Γ, by the Born charges of cells 3, 4 and 5"], "by_wavenumber_per_cm": {"0 to 20": [3.6, 0.423, 14.3, 0.4, 0.6], "20 to 40": [11.1, 0.267, 27.8, 0.48, 2.5], "40 to 60": [12.9, 0.193, 23.3, 0.46, 4.6], "60 to 80": [12.6, 0.131, 15.3, 0.44, 6.9], "80 to 100": [10.4, 0.089, 8.6, 0.38, 7.8], "100 to 120": [7.7, 0.056, 4.0, 0.27, 6.9], "120 to 140": [4.7, 0.026, 1.1, 0.15, 8.0], "140 to 160": [3.0, 0.012, 0.3, 0.07, 5.1], "160 to 180": [4.0, 0.016, 0.6, 0.07, 7.5], "180 to 200": [4.8, 0.017, 0.7, 0.09, 10.7], "200 to 220": [7.4, 0.025, 1.6, 0.14, 15.8], "220 to 240": [7.1, 0.018, 1.1, 0.13, 11.4], "240 to 260": [6.6, 0.015, 0.8, 0.12, 7.1], "260 to 280": [4.0, 0.01, 0.3, 0.08, 5.1], "280 to 300": [0.1, 0.0, 0.0, 0.04, 0.0]}}, "dielectric_response": {"method": "Perturbation theory in r²SCAN+rVV10 by our DFT code, on one shifted k-point, with the ions' part from the harmonic modes at Γ. One soft mode can dominate that part in a cell, so these are medians over cells 3, 4 and 5.", "known_error": "These weren't checked against measurements, and defect levels in a quenched cell's gap can inflate them. In 99 chalcogenide cells the electronic constant was a median 6% above that of a method in VASP, and the static one 9%. In cells 3, 4 and 5, the program warned that the k-points may be too few for this response.", "electronic_dielectric_constant": 11.5, "static_dielectric_constant": 22.3, "mean_born_charges_e": {"As": 1.93, "Se": -1.27, "Te": 0.33}}, "run_times": ["r²SCAN+rVV10 relaxation, perturbation theory and Allen–Feldman sums in our DFT code, 3 runs (100 atoms): 991 to 1,219 s each on 16 vCPUs (AMD EPYC).", "r²SCAN+rVV10 relaxation, perturbation theory with a field and Allen–Feldman sums in our DFT code, 3 runs (100 atoms): 1,182 to 1,791 s each on 16 vCPUs (AMD EPYC)."]}